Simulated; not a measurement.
{"formula": "ZnGa2Al2", "space_group": "Ibam", "property": "Bader charges", "method": {"name": "r²SCAN, with Bader's analysis of the density", "program": "our DFT code", "known_error": "In our tests on over 100 crystals, our DFT code's and VASP's mean charges of an element differed by 0.01 e in the median, and by about 0.3 e at most, in perchlorates, where our DFT code's match a calculation with all the electrons."}, "notes": ["A Bader charge is not an oxidation state: in a salt it's usually smaller, and in an alloy it also counts how the atoms share the space.", "Our own script averages the atoms' charges, and gives any maximum of the density on a bond between two like atoms of a non-metal or metalloid to those atoms.", "Electrons between the atoms, as in an electride, count as an atom's unless the density has a maximum there."], "caution": "The crystal's structure or ground state is in some doubt; see the notes after the results.", "structure": {"cell": {"a": 8.462, "b": 8.736, "c": 4.798}, "sites": [["Zn", "4a", 0, 0, 0.25], ["Ga", "8j", 0.0789, 0.306, 0], ["Al", "8j", 0.2188, 0.5828, 0]], "relaxed_in": "r²SCAN", "starting_structure": "a calculated one from the Alexandria database"}, "values": {"mean_charges_e": {"Zn": -0.21, "Ga": -0.69, "Al": 0.79}, "mean_basin_volumes_Å3": {"Zn": 17.2, "Ga": 22.0, "Al": 13.7}}, "ground_state": {"method": "r²SCAN", "program": "our DFT code", "energy_above_hull_meV_per_atom": 90, "magnetic_order": "none"}, "notes_on_the_results": {"notes": ["The remaining notes are on the crystal's structure and ground state.", "The crystal's relaxation moved far from the starting structure."]}, "run_times": {"this_property": ["Our DFT code, r²SCAN single point with Bader charges (10 atoms, 540 k-points): 25 s on 4 vCPUs (AMD EPYC)."]}}